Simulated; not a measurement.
{"material": "amorphous Be₀.₈La₀.₂O₀.₆₇N₀.₂₉ on 4H-SiC", "family": "amorphous insulators on GaN and silicon carbide", "design": {"channel": "4H-SiC", "host": "Be", "guest": "La", "share": 0.2, "nitrogen": 0.3}, "what": "one cell of amorphous Be₀.₈La₀.₂O₀.₆₇N₀.₂₉", "formula": "Be56La14N20O47", "method": "Quenched from the melt with the learned potential PET-MAD, which also gave the vibrations, and relaxed with its cell in r²SCAN (our DFT code). The gap with vibrations is from one snapshot, so its difference from the gap at rest is noisy. A gap is at Γ. It passes over one filled level for every 20 anions, and up to as many empty ones that are spread over fewer than ten atoms. The optical permittivity is from r²SCAN in VASP.", "check_against_measurements": {"summary": "Barriers for holes were compared with 18 photoemission values from three groups, mostly of simple oxides on GaN. A change of insulator within one group's values was 0.63 eV off, against 1.03 eV for predicting no change, but among the metal oxides alone it was hardly better than predicting no change. Barriers for electrons failed the same check (1.6 eV off, no better than no change), and oxynitrides, the interface's own dipole and the other properties are unchecked.", "properties": {"barrier for holes": {"bar": "missed, with an error in a change of 0.63 eV, where 0.5 was allowed and predicting no change gives 1.03", "least_change_taken_as_resolved": "0.65 eV"}}, "failed": {"barrier for electrons": "an error in a change of 1.63 eV, against a bar of 0.50 and 1.60 for predicting no change"}}, "known_limit": "Against 12 measured cases on GaN and SiC, ten of this method's conduction edges were within about 0.8 eV, as often high as low. MgO's was about 3 eV too low, and that of an oxide of Al and Ti 1.5 eV too high. So a change in the barrier for electrons between insulators was no better than predicting none.", "caveats": ["By our own rule, a cell is partly crystallised if its cations' strongest Bragg peak is over half a perfect crystal's. Glassy ones have 0.15 to 0.4 of it, and some lie between.", "The hybrid's gaps of these glasses can miss those of real films by about 2 eV either way. Silica's is 9.9 eV against a measured 8.9 (Afanas'ev and Stesmans, 2000), and MgO's barriers on GaN are 2.3 eV for holes and 0.1 for electrons, against a measured 1.2 and 2.8 (Supardan and colleagues, 2019)."], "quench_ps": 15.3, "partly_crystallised": false, "density_g_cm3": 4.069, "optical_permittivity_zz": 3.811, "gap_ev": {"r2scan": 3.633, "hse06": 4.578, "dielectric_dependent_pbe0": 5.422, "dielectric_dependent_pbe0_with_vibrations": 5.175}, "cations": {"Be": {"anions_around": 3.464, "median_bond_angstrom": 1.64}, "La": {"anions_around": 7.286, "median_bond_angstrom": 2.567}}, "largest_force_left_ev_angstrom": 0.057, "structure_from_learned_potential": {"lattice_angstrom": [[11.248, 0.0, 0.0], [0.0, 11.248, 0.0], [0.0, 0.0, 11.248]], "sites_fractional": [["Be", 0.8969, 0.4743, 0.2406], ["La", 0.1102, 0.368, 0.441], ["N", 0.8032, 0.582, 0.2271], ["Be", 0.0891, 0.9277, 0.5058], ["N", 0.8378, 0.3839, 0.7105], ["O", 0.9441, 0.716, 0.5111], ["O", 0.7434, 0.0302, 0.4064], ["O", 0.0513, 0.7592, 0.0299], ["Be", 0.5037, 0.2654, 0.1997], ["Be", 0.02, 0.8763, 0.7492], ["O", 0.5114, 0.5272, 0.4323], ["O", 0.543, 0.1375, 0.4417], ["La", 0.6046, 0.8003, 0.9355], ["N", 0.2067, 0.1177, 0.8002], ["Be", 0.6198, 0.6835, 0.6467], ["O", 0.4391, 0.4427, 0.7093], ["N", 0.0518, 0.2871, 0.1006], ["Be", 0.0822, 0.6221, 0.2763], ["Be", 0.5771, 0.0723, 0.5884], ["O", 0.4772, 0.9789, 0.9918], ["N", 0.5732, 0.0036, 0.2311], ["O", 0.2706, 0.5566, 0.8455], ["Be", 0.0365, 0.6111, 0.5285], ["Be", 0.667, 0.9052, 0.231], ["Be", 0.0409, 0.7442, 0.4105], ["Be", 0.3546, 0.4095, 0.2524], ["Be", 0.4295, 0.4088, 0.4442], ["Be", 0.2645, 0.1076, 0.5176], ["N", 0.0578, 0.4408, 0.8756], ["La", 0.7253, 0.5495, 0.4322], ["Be", 0.3731, 0.9143, 0.9118], ["O", 0.169, 0.1738, 0.5772], ["Be", 0.1868, 0.0493, 0.6723], ["O", 0.8111, 0.7629, 0.9381], ["Be", 0.274, 0.6043, 0.1302], ["O", 0.4278, 0.2995, 0.5402], ["Be", 0.0955, 0.7783, 0.1639], ["La", 0.3941, 0.1674, 0.8765], ["O", 0.2344, 0.3622, 0.7136], ["Be", 0.8397, 0.3209, 0.434], ["Be", 0.3432, 0.3882, 0.6174], ["O", 0.5007, 0.6069, 0.867], ["Be", 0.1593, 0.0132, 0.8827], ["Be", 0.7254, 0.3278, 0.2742], ["Be", 0.5448, 0.8574, 0.6957], ["Be", 0.0044, 0.6446, 0.7315], ["La", 0.2752, 0.7806, 0.6708], ["N", 0.4478, 0.314, 0.322], ["O", 0.7536, 0.4835, 0.905], ["N", 0.6672, 0.7914, 0.7312], ["La", 0.3885, 0.9203, 0.3839], ["Be", 0.265, 0.5839, 0.4565], ["Be", 0.6231, 0.0608, 0.3525], ["N", 0.8949, 0.2655, 0.9213], ["O", 0.9964, 0.9858, 0.42], ["O", 0.8651, 0.3389, 0.2713], ["N", 0.4234, 0.8862, 0.7769], ["Be", 0.1238, 0.4173, 0.1557], ["O", 0.6367, 0.3085, 0.1705], ["N", 0.1698, 0.8503, 0.4172], ["La", 0.6124, 0.3144, 0.6633], ["Be", 0.7024, 0.6714, 0.1733], ["Be", 0.1273, 0.4571, 0.7436], ["O", 0.5332, 0.938, 0.5776], ["La", 0.2149, 0.1633, 0.202], ["O", 0.047, 0.1932, 0.3221], ["N", 0.3617, 0.6928, 0.4177], ["Be", 0.9247, 0.4707, 0.6264], ["La", 0.9219, 0.5939, 0.9855], ["Be", 0.9815, 0.1223, 0.4222], ["Be", 0.1759, 0.5015, 0.9351], ["Be", 0.372, 0.6222, 0.9138], ["O", 0.4917, 0.1247, 0.6943], ["Be", 0.0677, 0.9037, 0.3154], ["Be", 0.4287, 0.5901, 0.3359], ["N", 0.7514, 0.8064, 0.2012], ["O", 0.113, 0.9341, 0.1773], ["O", 0.2991, 0.459, 0.4955], ["Be", 0.5732, 0.2725, 0.3948], ["O", 0.5907, 0.6462, 0.1001], ["O", 0.3085, 0.1227, 0.3929], ["N", 0.3939, 0.5393, 0.2089], ["O", 0.0979, 0.9395, 0.6457], ["O", 0.8842, 0.8747, 0.7194], ["N", 0.1302, 0.6132, 0.4187], ["N", 0.6936, 0.3345, 0.4165], ["O", 0.2008, 0.6969, 0.2152], ["Be", 0.2347, 0.9239, 0.101], ["N", 0.8975, 0.206, 0.5052], ["Be", 0.1582, 0.2299, 0.7119], ["Be", 0.8074, 0.7694, 0.7879], ["Be", 0.9569, 0.3442, 0.8048], ["Be", 0.7792, 0.1258, 0.5011], ["O", 0.8693, 0.634, 0.7626], ["O", 0.6491, 0.2761, 0.8761], ["Be", 0.4569, 0.024, 0.1302], ["O", 0.0278, 0.9562, 0.8779], ["O", 0.4654, 0.6698, 0.6418], ["O", 0.3626, 0.6792, 0.0358], ["O", 0.712, 0.1043, 0.6216], ["Be", 0.7718, 0.5233, 0.7631], ["Be", 0.7792, 0.3446, 0.8721], ["O", 0.1849, 0.5127, 0.0672], ["Be", 0.9589, 0.2372, 0.219], ["O", 0.0289, 0.5004, 0.2289], ["N", 0.9934, 0.7605, 0.2717], ["O", 0.6283, 0.7149, 0.5009], ["O", 0.0847, 0.7507, 0.7889], ["Be", 0.9371, 0.2134, 0.045], ["O", 0.308, 0.9986, 0.5923], ["N", 0.2364, 0.912, 0.9568], ["O", 0.017, 0.2544, 0.7138], ["Be", 0.2261, 0.7281, 0.3598], ["Be", 0.412, 0.2108, 0.4241], ["La", 0.8676, 0.0808, 0.7822], ["O", 0.7623, 0.0012, 0.9361], ["Be", 0.0263, 0.3366, 0.9697], ["O", 0.449, 0.1793, 0.1076], ["O", 0.2232, 0.3667, 0.2535], ["Be", 0.9144, 0.2778, 0.6271], ["O", 0.6519, 0.546, 0.6825], ["La", 0.9044, 0.9125, 0.0692], ["La", 0.5656, 0.4468, 0.9949], ["Be", 0.86, 0.7211, 0.2483], ["La", 0.78, 0.8617, 0.5364], ["Be", 0.4263, 0.9984, 0.6716], ["Be", 0.457, 0.6348, 0.1252], ["O", 0.3346, 0.9752, 0.1823], ["Be", 0.1157, 0.8244, 0.9233], ["Be", 0.5056, 0.5641, 0.7307], ["O", 0.8785, 0.1327, 0.1381], ["N", 0.0538, 0.5367, 0.6477], ["O", 0.9055, 0.4454, 0.4875], ["La", 0.6738, 0.1361, 0.0492], ["Be", 0.3382, 0.4307, 0.8092], ["O", 0.3903, 0.3642, 0.9206], ["Be", 0.4847, 0.6566, 0.503]]}, "structure_after_r2scan": {"lattice_angstrom": [[11.242, -0.29, -0.197], [-0.29, 11.192, 0.072], [-0.197, 0.072, 11.302]], "sites_fractional": [["Be", 0.8981, 0.4761, 0.2385], ["La", 0.1098, 0.356, 0.4405], ["N", 0.7988, 0.5739, 0.2299], ["Be", 0.0918, 0.926, 0.5072], ["N", 0.8369, 0.3819, 0.7038], ["O", 0.9347, 0.704, 0.4956], ["O", 0.7373, 0.0305, 0.4108], ["O", 0.0522, 0.7662, 0.0336], ["Be", 0.4987, 0.2695, 0.1955], ["Be", 0.022, 0.8767, 0.7504], ["O", 0.5098, 0.5338, 0.4362], ["O", 0.5384, 0.1457, 0.4095], ["La", 0.6068, 0.8068, 0.9353], ["N", 0.204, 0.1219, 0.7977], ["Be", 0.6317, 0.6834, 0.6494], ["O", 0.4382, 0.4399, 0.7064], ["N", 0.0487, 0.2903, 0.1002], ["Be", 0.0843, 0.6239, 0.2696], ["Be", 0.5931, 0.0438, 0.6374], ["O", 0.4783, 0.9777, 0.9934], ["N", 0.5816, 0.9999, 0.221], ["O", 0.2711, 0.5554, 0.8376], ["Be", 0.0226, 0.5913, 0.5153], ["Be", 0.6677, 0.8988, 0.2349], ["Be", 0.0413, 0.7376, 0.408], ["Be", 0.3516, 0.4214, 0.2487], ["Be", 0.4279, 0.4113, 0.4408], ["Be", 0.2697, 0.1228, 0.522], ["N", 0.0601, 0.4368, 0.871], ["La", 0.7302, 0.5546, 0.438], ["Be", 0.37, 0.9073, 0.917], ["O", 0.1649, 0.176, 0.5744], ["Be", 0.1907, 0.0495, 0.6713], ["O", 0.8152, 0.76, 0.9433], ["Be", 0.2761, 0.6156, 0.1289], ["O", 0.422, 0.2936, 0.5356], ["Be", 0.0982, 0.7832, 0.1651], ["La", 0.3917, 0.1625, 0.8842], ["O", 0.2288, 0.365, 0.7069], ["Be", 0.8434, 0.3247, 0.4268], ["Be", 0.3412, 0.3857, 0.6129], ["O", 0.5024, 0.6028, 0.8652], ["Be", 0.159, 0.0183, 0.884], ["Be", 0.7291, 0.3411, 0.2705], ["Be", 0.5248, 0.8234, 0.6946], ["Be", 0.0024, 0.6477, 0.734], ["La", 0.2576, 0.762, 0.6694], ["N", 0.4439, 0.3254, 0.3139], ["O", 0.7597, 0.478, 0.9028], ["N", 0.6658, 0.7928, 0.7387], ["La", 0.3869, 0.9314, 0.3971], ["Be", 0.2639, 0.5822, 0.453], ["Be", 0.623, 0.064, 0.3442], ["N", 0.891, 0.2619, 0.9191], ["O", 0.9931, 0.9793, 0.4234], ["O", 0.871, 0.3389, 0.2731], ["N", 0.4083, 0.8682, 0.7816], ["Be", 0.1226, 0.4227, 0.1522], ["O", 0.6351, 0.3098, 0.1711], ["N", 0.1689, 0.8491, 0.4213], ["La", 0.6072, 0.309, 0.6594], ["Be", 0.7024, 0.6665, 0.1762], ["Be", 0.1318, 0.4644, 0.7435], ["O", 0.5234, 0.9294, 0.5891], ["La", 0.2174, 0.1692, 0.1976], ["O", 0.0461, 0.1867, 0.3193], ["N", 0.3625, 0.6974, 0.4215], ["Be", 0.9306, 0.4695, 0.6292], ["La", 0.9294, 0.5947, 0.9875], ["Be", 0.9778, 0.1172, 0.4198], ["Be", 0.179, 0.5005, 0.9323], ["Be", 0.3763, 0.6242, 0.9083], ["O", 0.5053, 0.1089, 0.7142], ["Be", 0.0701, 0.902, 0.3169], ["Be", 0.4288, 0.601, 0.338], ["N", 0.7529, 0.8005, 0.22], ["O", 0.1151, 0.9418, 0.1816], ["O", 0.2998, 0.458, 0.4931], ["Be", 0.5754, 0.2811, 0.378], ["O", 0.5942, 0.6451, 0.0936], ["O", 0.2985, 0.1296, 0.3921], ["N", 0.3922, 0.5543, 0.2101], ["O", 0.1028, 0.9336, 0.6463], ["O", 0.8871, 0.8715, 0.7173], ["N", 0.128, 0.6091, 0.4144], ["N", 0.6984, 0.343, 0.4127], ["O", 0.2035, 0.7041, 0.2139], ["Be", 0.2366, 0.9306, 0.1074], ["N", 0.8989, 0.2086, 0.4973], ["Be", 0.1518, 0.2307, 0.7092], ["Be", 0.8062, 0.7678, 0.792], ["Be", 0.9554, 0.3409, 0.8014], ["Be", 0.7763, 0.127, 0.5023], ["O", 0.8687, 0.635, 0.7632], ["O", 0.6426, 0.2758, 0.8748], ["Be", 0.458, 0.0173, 0.1319], ["O", 0.0284, 0.9562, 0.8795], ["O", 0.4739, 0.6776, 0.6446], ["O", 0.3693, 0.6858, 0.0276], ["O", 0.7199, 0.1016, 0.6273], ["Be", 0.7746, 0.5208, 0.7623], ["Be", 0.7757, 0.3394, 0.8737], ["O", 0.1891, 0.518, 0.0629], ["Be", 0.9583, 0.2359, 0.2189], ["O", 0.0253, 0.5096, 0.2076], ["N", 0.9968, 0.7595, 0.2668], ["O", 0.6361, 0.7177, 0.5064], ["O", 0.0837, 0.7535, 0.7972], ["Be", 0.9317, 0.214, 0.0458], ["O", 0.3102, 0.013, 0.5966], ["N", 0.2368, 0.9254, 0.964], ["O", 0.0097, 0.2489, 0.7132], ["Be", 0.2275, 0.7303, 0.3607], ["Be", 0.4126, 0.2136, 0.4105], ["La", 0.87, 0.0732, 0.7933], ["O", 0.7585, 0.9949, 0.946], ["Be", 0.0255, 0.3365, 0.9673], ["O", 0.4419, 0.1791, 0.1073], ["O", 0.2184, 0.375, 0.254], ["Be", 0.9081, 0.2737, 0.6238], ["O", 0.6522, 0.5439, 0.684], ["La", 0.9032, 0.9106, 0.0817], ["La", 0.5707, 0.4482, 0.9908], ["Be", 0.8612, 0.7146, 0.2552], ["La", 0.7927, 0.8634, 0.5295], ["Be", 0.423, 0.9868, 0.6797], ["Be", 0.4614, 0.6391, 0.1201], ["O", 0.3387, 0.975, 0.1912], ["Be", 0.1125, 0.8348, 0.929], ["Be", 0.5093, 0.5629, 0.7304], ["O", 0.8737, 0.1329, 0.1398], ["N", 0.0577, 0.5485, 0.651], ["O", 0.9205, 0.4537, 0.4871], ["La", 0.6699, 0.1335, 0.0503], ["Be", 0.3367, 0.4277, 0.8044], ["O", 0.3864, 0.3635, 0.9191], ["Be", 0.4886, 0.6618, 0.5057]]}, "run_times": ["r²SCAN and HSE06 on the channel's crystal in our DFT code (8 atoms): 8 s on 16 vCPUs (Intel Xeon).", "melt, quench and vibrations of the glass with PET-MAD, 6 runs (137 atoms): 2,754 to 4,425 s each on 4 vCPUs (AMD EPYC).", "r²SCAN relaxation of the glass in our DFT code, 6 runs (137 atoms): 261 to 776 s each on 16 vCPUs (Intel Xeon).", "levels of the glass in our DFT code, once with HSE06 and twice with dielectric-dependent PBE0, 6 runs (137 atoms): 295 to 473 s each on 16 vCPUs (Intel Xeon).", "melt and quench of the insulator on the channel with PET-MAD, 10 runs (306 atoms): 993 to 2,965 s each on 16 vCPUs (AMD EPYC, Intel Xeon).", "r²SCAN relaxation of the stack in our DFT code, 10 runs (402 atoms): 225 to 844 s each on 16 vCPUs (Intel Xeon)."]}